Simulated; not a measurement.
{"formula": "CoNiRh2", "space_group": "P4/mmm", "property": "relaxed structure and formation energy", "method": {"name": "r²SCAN", "program": "dft", "known_error": "On magnetic metals in our tests, it missed measured formation enthalpies by 0.08 eV per atom and volumes by 2% on average. Its competing phases and elements may have used any of our builds. Put on one zero, their energies agreed within 0.13 meV per atom in nine of ten, but about one magnetic run in fifty ended in another state."}, "notes": ["A learned potential took the relaxation's first steps, and DFT finished it. No distortion of lower symmetry was looked for, except any that an order of spins or orbitals brings, so the crystal may be unstable against one.", "The hull is built from a list of measured and predicted phases of these elements, in the same method. Most of those were relaxed by a learned potential and then loosely by DFT, which in a few left the potential's cell as it was.", "In our tests the cohesive energies of 22 transition metals missed by 0.4 eV per atom on average, and a compound carries its elements' errors in proportion.", "The states at the Fermi level are averaged over about 0.1 eV.", "The formation energy is relative to ferromagnetic fcc Co (lower in r²SCAN than its usual form), ferromagnetic fcc Ni and fcc Rh.", "Our list of phases has no other structure of this formula, so none was compared.", "r²SCAN puts the magnetic metals Cr, Fe and Co too low in energy beside many of their compounds, so one that has been made can seem unstable, most of all where that element is among its competing phases. In our tests, the formation energies of CoSb, Co₂P, Zr₂Co, HfCo₂, FeGe, FeSi and Cr₃Si lay about 0.1 to 0.2 eV per atom above measured ones, but those of Pt's alloys with Cr or Fe (CrPt₃, FePt, FePt₃ and Fe₃Pt) lay about as far below.", "The calculation leaves out spin–orbit coupling, which is strong on Rh, and can change or remove the moments, and with them the order and any gap.", "r²SCAN can give a metal moments that are too large, or that the real one lacks, and can choose the wrong order."], "structure": {"cell": {"a": 3.79, "c": 3.507}, "sites": [["Co", "1a", 0, 0, 0], ["Ni", "1c", 0.5, 0.5, 0], ["Rh", "2e", 0, 0.5, 0.5]], "relaxed_in": "r²SCAN", "before_relaxation": {"source": "a calculated one from the Alexandria database", "space_group": "P4/mmm", "cell": {"a": 3.76, "c": 3.632}, "sites": [["Co", "1a", 0, 0, 0], ["Ni", "1c", 0.5, 0.5, 0], ["Rh", "2e", 0, 0.5, 0.5]]}}, "values": {"formation_energy_eV_per_atom": 0.002, "energy_above_hull_meV_per_atom": 16, "cohesive_energy_eV_per_atom": 5.06, "band_gap_eV": 0.0, "states_at_fermi_level_per_eV_per_atom": 0.78, "unenhanced_sommerfeld_coefficient_mJ_per_K2_per_mol_of_atoms": 1.83, "density_g_per_cm3": 10.66, "volume_Å3_per_atom": 12.59, "magnetic_order": "ferromagnetic", "kind_of_order_is_decided_in_this_method": true, "net_moment_μB_per_formula_unit": 4.88, "dimensions_of_bonding": 3, "is_polar": false, "nearest_neighbours_Å": {"Co–Rh": 2.58, "Ni–Rh": 2.58}, "neighbours": {"Co": "8 Rh at 2.58 Å and 4 Ni at 2.68 Å [cuboctahedron]", "Ni": "8 Rh at 2.58 Å and 4 Co at 2.68 Å [cuboctahedron]", "Rh": "4 Co at 2.58 Å, 4 Ni at 2.58 Å and 4 Rh at 2.68 Å [cuboctahedron]"}, "shortest_distances_of_other_pairs_Å": {"Co–Co": 3.51, "Ni–Ni": 3.51}, "lowest_mixture_of_other_formulas": [{"formula": "Co7Rh6", "space_group": "R-3m", "share_of_atoms": 0.464, "formation_energy_eV_per_atom": -0.029, "structure_is_from": "our own calculations"}, {"formula": "Ni4Rh", "space_group": "I4/m", "share_of_atoms": 0.312, "formation_energy_eV_per_atom": -0.002, "structure_is_from": "Alexandria"}, {"formula": "Rh", "share_of_atoms": 0.223}], "energy_above_that_mixture_meV_per_atom": 16}, "run_times": {"relaxation_and_ground_state": ["The learned potential PET-OMat, first guess at the structure, which DFT may not use (4 atoms): 10 s on 4 vCPUs (Intel Xeon).", "r²SCAN single point, 13 runs: from 4 s (4 atoms, 180 k-points, spin-polarised) to 25 s (8 atoms, 432 k-points, spin-polarised, light settings) on 4 vCPUs, summing to 2.9 min.", "r²SCAN single point (8 atoms, 432 k-points, spin-polarised, light settings): 5 s on 16 vCPUs (AMD EPYC).", "r²SCAN relaxation (4 atoms, 686 k-points, spin-polarised, 8 steps): 38 s on 4 vCPUs (Intel Xeon).", "r²SCAN relaxation, 2 runs (spin-polarised): 8 s (8 atoms, 384 k-points, 6 steps) and 13 s (4 atoms, 4,312 k-points, 5 steps) on 16 vCPUs (AMD EPYC).", "r²SCAN single point with band energies (4 atoms, 4,312 k-points, bands at 356 k-points, spin-polarised): 20 s on 16 vCPUs (Intel Xeon).", "Together these used 27 vCPU-minutes."]}}